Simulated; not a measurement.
{"formula": "Ce3Y2ThS6", "space_group": "C2/m", "property": "Bader charges", "method": {"name": "r²SCAN, with Bader's analysis of the density", "program": "our DFT code", "known_error": "In our tests on over 100 crystals, our DFT code's and VASP's mean charges of an element differed by 0.01 e in the median, and by about 0.3 e at most, in perchlorates, where our DFT code's match a calculation with all the electrons."}, "notes": ["Sites are numbered by element in the order of the structure's list, and are given only where an element's atoms differ by 0.05 e or more.", "A Bader charge is not an oxidation state: in a salt it's usually smaller, and in an alloy it also counts how the atoms share the space.", "Our own script averages the atoms' charges, and gives any maximum of the density on a bond between two like atoms of a non-metal or metalloid to those atoms.", "The values leave out spin–orbit coupling.", "The remaining notes are on the crystal's structure and ground state.", "r²SCAN leaves the 4f electron of trivalent Ce at the Fermi level, which can make an insulator a metal. A partly filled 4f shell has several states in r²SCAN, and a calculation can end in one that is up to 0.1 eV per atom above the lowest.", "r²SCAN can give a metal moments that are too large, or that the real one lacks, and can choose the wrong order."], "caution": "Some of these results are doubtful; see the notes after them.", "structure": {"cell": {"a": 17.542, "b": 4.001, "c": 8.1, "beta": 103.14}, "sites": [["Ce", "2a", 0, 0, 0], ["Ce", "4i", 0.3368, 0, 0.6672], ["Y", "4i", 0.3338, 0, 0.1668], ["Th", "2c", 0, 0, 0.5], ["S", "4i", 0.1708, 0, 0.075], ["S", "4i", 0.1685, 0, 0.5967], ["S", "4i", 0.4945, 0, 0.2473]], "relaxed_in": "r²SCAN", "starting_structure": "a calculated one from the Alexandria database"}, "values": {"mean_charges_e": null}, "ground_state": {"method": "r²SCAN", "program": "our DFT code", "energy_above_hull_meV_per_atom": 8, "magnetic_order": "antiferromagnetic", "kind_of_order_is_decided_in_this_method": false}, "notes_on_the_results": {"notes": ["A run for this analysis departs from the ground state's: a moment differs by 1.91 μB. So one of the two isn't converged, or they are in different states. For that reason its figures, which follow, don't count as the crystal's values.", "Bader charges, in e, as each element's mean: Ce +1.48, Y +1.80, Th +1.78 and S −1.64.", "Where an element's atoms differ, their charges by site are: S1 −1.60, S2 −1.63 and S3 −1.68.", "The atoms' regions have mean volumes, in Å³, of: Ce 21.5, Y 15.3, Th 23.2 and S 26.4.", "The remaining notes are on the crystal's structure and ground state.", "The magnetic order is undecided, since the lowest states are too close to rank with confidence."]}, "run_times": {"this_property": ["Our DFT code, r²SCAN single point with Bader charges, with its SCF unconverged (24 atoms, 144 k-points, spin-polarised): 5.5 min on 16 vCPUs (AMD EPYC).", "Our DFT code, r²SCAN single point with Bader charges (24 atoms, 144 k-points, spin-polarised): 94 min on 32 vCPUs (Intel Xeon).", "Together these used 51 vCPU-hours."]}}